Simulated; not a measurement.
{"material": "amorphous In₄₈Ga₂₈Zn₂₄ oxide", "nominal_atomic_percent": {"Ga": 11.76, "In": 20.17, "O": 57.98, "Zn": 10.08}, "how_its_cells_were_made": "The learned potential PET-MAD-S 1.6 cooled 6 melts of about 100 atoms (starting temperature 3100 to 3500 K) at 69 to 230 K/ps, with its pressure corrected to DFT's, to 45% of their starting temperature, and then to 300 K in a few ps. VASP, in r²SCAN+rVV10 without spin, then relaxed each glass's atoms and volume at 0 K. Springs kept the hot anions from pairing. So fast a quench leaves more disorder than a real glass has, and the composition may really crystallise or unmix.", "cells": 6, "density": {"method": "The volume that VASP's r²SCAN+rVV10 gave after the learned potential's quench.", "known_error": "It was 4% from the measured density (root mean square) in 45 oxide glasses and dense films.", "g_per_cm3": 6.19}, "thermal_conductivity": {"method": "Calculated by the harmonic theory of Allen and Feldman, in r²SCAN+rVV10 without spin, by our plane-wave PAW DFT code. That relaxed each cell's atoms again at its volume, to 0.003 eV/Å, and found its force constants by perturbation theory, at 500 eV and Γ. They were interpolated to 4×4×4 wavevectors, with the long-ranged forces of the Born charges. A mode's diffusivity sums its couplings to the others by the heat flux, and we gave that sum's delta function a Gaussian's standard deviation of 0.98 to 1 meV, which is four spacings of the lower half of the modes. The modes have Bose–Einstein statistics, and the structure is frozen at every temperature. Anharmonicity, the long free paths of sound waves, any electrons' heat and a film's interfaces are left out.", "known_error": "It usually reads low, and it failed its check on films. For about 55 bulk oxide glasses at room temperature, it gave a median 0.8 of the measured value, and 0.65 to 1.1 for eight in ten. About a quarter of those were measured as diffusivities, which we multiplied by our own heat capacities. For 19 oxide and nitride films the median was 0.8 too, but that range was 0.5 to 1.6, and it predicted the changes between one laboratory's films no better than assuming none. In–Zn and In–Ga–Zn oxides read 0.45 to 0.75, and no oxide of Hf or Zr could be checked. Other temperatures are nearly unchecked, and the cold values can be much lower still, as Si₃N₄'s was at 100 K.", "numerical_tests": "In tests on three to fourteen oxide cells each, other k-points, a higher cutoff or HSE06 moved the value at 300 K by under 2%. Twice the atoms moved Al₂O₃'s by 2%, and SiO₂'s by −1 ± 8%. VASP's force constants, with our own sum, agreed within 3% in two cells.", "cautions": ["Some of these results are doubtful; see the notes after them."], "at_300_k_w_per_m_k": 0.784, "its_standard_error_over_the_cells": 0.02, "by_cell_at_300_k_w_per_m_k": {"1": 0.802, "2": 0.831, "3": 0.791, "4": 0.713, "5": 0.788, "6": 0.78}, "thermal_diffusivity_at_300_k_mm2_per_s": 0.306, "by_temperature_w_per_m_k": {"100 K": 0.451, "150 K": 0.586, "200 K": 0.678, "250 K": 0.741, "300 K": 0.784, "400 K": 0.836, "500 K": 0.864, "600 K": 0.881}, "notes_on_the_results": {"cautions": ["In cell 3, the Bragg reflections are near or over our limit for a glass, so there may be some crystalline order.", "In cell 4, some interpolated modes away from Γ are imaginary, and are left out."]}}, "minimum_thermal_conductivity": {"method": "Cahill and Pohl's formula, for comparison, with the speeds of sound from Voigt's averages of VASP's r²SCAN+rVV10 elastic constants. For those a learned potential proposed how the ions follow a strain.", "known_error": "For about 75 oxides and nitrides, the value at 300 K was a median 1.0 times the measured one, and 0.7 to 1.6 for eight in ten. Such cells' Young's moduli average about a fifth under the measured ones, so the speeds are probably a tenth low.", "longitudinal_and_transverse_speeds_km_per_s": [4.99, 2.52], "at_300_k_w_per_m_k": 0.92, "at_high_temperature_w_per_m_k": 1.0}, "thermodynamics": {"method": "Our harmonic sums over the same r²SCAN+rVV10 modes of our DFT code, at constant volume.", "known_error": "They weren't checked against measurements. They leave out anharmonicity, expansion, the glass transition and the configurational entropy.", "heat_capacity_j_per_g_k": {"100 K": 0.188, "150 K": 0.271, "200 K": 0.334, "250 K": 0.38, "300 K": 0.414, "400 K": 0.455, "500 K": 0.479, "600 K": 0.492}, "vibrational_entropy_at_300_k_j_per_k_and_mole_of_atoms": 22.0, "zero_point_energy_mev_per_atom": 62.4}, "vibrations": {"method": "Our sums over the same harmonic r²SCAN+rVV10 modes and Allen–Feldman diffusivities of our DFT code, with the cells pooled. A participation ratio is 1 where all atoms share a mode's energy equally.", "known_error": "They weren't checked against measurements. In four cells of various glasses, VASP's wavenumbers agreed within about 5 cm⁻¹ (root mean square). So small a cell describes the lowest band poorly, and overstates a localised mode's participation ratio.", "columns": ["per cent of the modes", "their mean diffusivity in mm²/s", "per cent of the conductivity at 300 K", "their mean participation ratio at Γ", "per cent of the infrared intensity at Γ, by the Born charges of every cell"], "by_wavenumber_per_cm": {"0 to 50": [2.1, 0.797, 6.9, 0.15, 0.4], "50 to 100": [9.3, 0.461, 17.7, 0.28, 1.4], "100 to 150": [12.3, 0.396, 19.7, 0.33, 2.4], "150 to 200": [10.0, 0.366, 14.5, 0.38, 3.9], "200 to 250": [8.7, 0.28, 9.2, 0.39, 5.1], "250 to 300": [7.3, 0.202, 5.3, 0.35, 8.0], "300 to 350": [6.6, 0.199, 4.5, 0.29, 10.1], "350 to 400": [6.3, 0.232, 4.7, 0.25, 12.4], "400 to 450": [5.7, 0.234, 4.0, 0.24, 16.0], "450 to 500": [6.1, 0.244, 4.1, 0.24, 13.4], "500 to 550": [6.2, 0.227, 3.6, 0.24, 9.0], "550 to 600": [6.0, 0.203, 2.8, 0.22, 6.9], "600 to 650": [5.4, 0.164, 1.8, 0.17, 4.7], "650 to 700": [4.2, 0.119, 0.9, 0.12, 3.5], "700 to 750": [2.6, 0.06, 0.3, 0.06, 1.9], "750 to 800": [1.1, 0.028, 0.0, 0.04, 0.9], "800 to 850": [0.2, 0.005, 0.0, 0.02, 0.2]}}, "dielectric_response": {"method": "Perturbation theory in r²SCAN+rVV10 by our DFT code, on a shifted 2×2×2 mesh, with the ions' part from the harmonic modes at Γ. One soft mode can dominate that part in a cell, so these are medians over every cell.", "known_error": "These weren't themselves checked against measurements. In 356 oxide cells both constants were a median 2% above those of a method in VASP, whose static constant erred by about 25% against measured oxides. That one was 1.6 to 1.8 times too high for five of nine films with much La or Zr, and only 0.4 to 0.6 of the four highest measured constants, those of Nb₂O₅, SrTa₂O₆, LaLuO₃ and a bismuth borate.", "electronic_dielectric_constant": 4.2, "static_dielectric_constant": 15.6, "mean_born_charges_e": {"Ga": 2.93, "In": 3.24, "O": -2.09, "Zn": 2.12}}, "notes_on_the_results": {"remarks": ["1 of the 6 melts showed Bragg peaks at first, and ended amorphous only when cooled again, faster."]}, "run_times": ["r²SCAN+rVV10 relaxation, perturbation theory with a field and Allen–Feldman sums in our DFT code, 6 runs (100 atoms): 474 to 744 s each on 16 vCPUs (AMD EPYC)."]}